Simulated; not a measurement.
{"formula": "BaSrPb2I8", "space_group": "P2/m", "property": "orbital make-up of the electronic states", "method": {"name": "r²SCAN+rVV10, with Löwdin's projections of the states", "program": "our DFT code", "known_error": "In our tests on 61 crystals, our DFT code and VASP agreed within 0.05 eV on a centre and 1 point on a share nine times in ten, but another choice of orbitals often changes a share by 10 to 60% of itself, and typically moves a centre by 0.1 eV, or by 0.3 for an early metal's d and 0.7 for a metal's p."}, "notes": ["Our DFT code projects the states on free atoms' orbitals, made orthogonal by Löwdin's method, and our own script averages over energy, so counts and shares are approximate.", "A shell's centre is the mean energy of the middle 80% of its filled states, over all its element's atoms, and its marks are the means around their 10% and 90% points. Its count includes its share of the bonds, so a formally empty shell has one too.", "Energies are from the valence-band top, and states are counted down to −17 eV. A shell may have gaps between its marks, so its centre is a mean and needn't be a level. Weight in a distant band can pull a mark far out, and the centre too.", "The shares of the highest filled and the lowest empty state are means over any states that are degenerate with them. Those within 0.3 eV can differ, since a flatter band nearby can outweigh that state.", "The rest of the states lies in shells that aren't named, such as most elements' outer s, or in no orbital, as between the atoms. Most metals' empty p shells aren't projected on, so their neighbours' counts and shares take in part of that weight.", "The empty d shells of Ba and Sr are projected on for the shares, and not for the counts.", "The d shells of Ba and Sr are wide enough to take in part of the neighbours' states, so their weight in the filled states can be too high.", "These states are calculated without spin–orbit coupling, which would split Ba 5p, I 5p and Pb 6p.", "The remaining notes are on the crystal's structure and ground state.", "Without spin–orbit coupling, the gap in r²SCAN+rVV10 of a halide of Tl or Pb is typically about 10% too narrow.", "With spin–orbit coupling a gap in r²SCAN+rVV10 is usually too narrow, so it needn't be nearer the real one than the gap without."], "structure": {"cell": {"a": 7.38, "b": 9.694, "c": 7.796, "beta": 90.34}, "sites": [["Ba", "1a", 0, 0, 0], ["Sr", "1b", 0, 0.5, 0], ["Pb", "2l", 0.5, 0.2549, 0.5], ["I", "2m", 0.2548, 0, 0.6339], ["I", "2n", 0.2463, 0.5, 0.6471], ["I", "4o", 0.2645, 0.261, 0.1515]], "relaxed_in": "r²SCAN+rVV10", "starting_structure": "a calculated one from the Alexandria database"}, "values": {"filled_shells": {"Ba 5p": {"electrons_per_atom": 6.0, "centre_eV": -12.31, "lower_mark_eV": -12.5, "upper_mark_eV": -11.2}, "Pb 6s": {"electrons_per_atom": 2.0, "centre_eV": -6.78, "lower_mark_eV": -8.5, "upper_mark_eV": -1.6}, "Pb 6p": {"electrons_per_atom": 1.5, "centre_eV": null, "lower_mark_eV": null, "upper_mark_eV": -1.6}, "I 5p": {"electrons_per_atom": 5.5, "centre_eV": -1.23, "lower_mark_eV": -2.4, "upper_mark_eV": -0.4}}, "shares_within_0.3_eV_of_the_valence_band_top_percent": {"I 5p": 89, "Pb 6s": 8, "Ba 5d": 1, "Sr 4d": 1, "the rest": 1}, "shares_within_0.3_eV_of_the_conduction_band_bottom_percent": {"Pb 6p": 73, "I 5p": 10, "Ba 5d": 2, "Sr 4d": 2, "the rest": 12}, "shares_of_the_highest_filled_state_percent": {"I 5p": 87, "Pb 6s": 12, "the rest": 1}, "shares_of_the_lowest_empty_state_percent": {"Pb 6p": 68, "Ba 5d": 7, "I 5p": 7, "Sr 4d": 6, "the rest": 13}}, "ground_state": {"method": "r²SCAN+rVV10", "program": "our DFT code", "energy_above_hull_meV_per_atom": 65, "magnetic_order": "none"}, "notes_on_the_results": {"notes": ["Part of Pb 6p lies far down, among the s bands, which pull its lower mark down to −11.4 eV, and can pull its centre too, which comes out at −3.15 eV, so neither is given as a value.", "The highest energy at which Ba 5p holds most of the states is −12.40 eV, and the next band begins 0.40 eV above that."]}, "run_times": {"this_property": ["Our DFT code, r²SCAN+rVV10 single point with density of states, 2 runs (12 atoms, 48 k-points, 336-point k-mesh for the density of states): 79 to 86 s each on 16 vCPUs (Intel Xeon).", "Of these, the runs added for the analysis of the shells (methods run: r²SCAN+rVV10) used 21 vCPU-minutes.", "Of these, the runs added for the analysis of the band edges (methods run: r²SCAN+rVV10) used 23 vCPU-minutes.", "A calculation may also rest on runs that weren't added for it."]}}